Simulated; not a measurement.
{"formula": "Nb14MoPd", "space_group": "P4/mmm", "property": "electric field gradients and quadrupole couplings", "method": {"name": "r²SCAN", "program": "dft", "known_error": "In our tests on 74 crystals, 83 quadrupole couplings of various elements lay typically 10% from the measured ones, and within 25% four times in five, though small ones can be far off."}, "caution": "Some of these results are doubtful; see the notes after them.", "structure": {"cell": {"a": 6.546, "c": 6.567}, "sites": [["Nb", "1a", 0, 0, 0], ["Nb", "1c", 0.5, 0.5, 0], ["Nb", "2e", 0, 0.5, 0.5], ["Nb", "2f", 0, 0.5, 0], ["Nb", "8r", 0.2468, 0.2468, 0.2516], ["Mo", "1b", 0, 0, 0.5], ["Pd", "1d", 0.5, 0.5, 0.5]], "relaxed_in": "r²SCAN", "starting_structure": "a calculated one from the Alexandria database"}, "values": {"sites": null}, "ground_state": {"method": "r²SCAN", "program": "dft", "energy_above_hull_meV_per_atom": 3, "magnetic_order": "none"}, "notes_on_the_results": {"notes": ["The gradients are for atoms at rest. Vzz is the tensor's principal value of largest size, in 10²¹ V/m², and η its asymmetry. C_Q is the size of eQVzz/h, for ⁹³Nb, which has spin 9/2 and Q = −320 mb (Stone, IAEA, INDC(NDS)-0833, 2021). A site's number counts its element's sites in the structure's order. None is given as a value, since a gradient at Nb didn't settle.", "The gradient at Nb1 didn't settle, since its Vzz of about +0.51 changes by 0.24 on a coarser mesh of k-points.", "At Nb2, Vzz = +10.4 along c and η = 0, so ⁹³Nb has C_Q = 80.9 MHz and its highest NQR line at 13.5 MHz.", "At Nb3, Vzz = +10.8 at right angles to c and η = 0.03, so ⁹³Nb has C_Q = 83.3 MHz and its highest NQR line at 13.9 MHz.", "The gradient at Nb4 didn't settle, since its Vzz of about −0.25 changes by 0.23 on a coarser mesh of k-points.", "At Nb5, Vzz = −1.32 along its bonds to Mo and Nb and η = 0.15, so ⁹³Nb has C_Q = 10.2 MHz and its highest NQR line at 1.70 MHz. A coarser mesh of k-points changes it by 17%.", "By Löwdin's projections, Nb2's d orbitals hold 4.40 electrons, and dxy + dx²−y² − (dxz + dyz)/2 − dz² is +0.01, with z along the axis of Vzz; Nb3's d orbitals hold 4.43 electrons, and dxy + dx²−y² − (dxz + dyz)/2 − dz² is +0.03, with z along the axis of Vzz; Nb5's d orbitals hold 4.30 electrons, and dxy + dx²−y² − (dxz + dyz)/2 − dz² is −0.01, with z along the axis of Vzz. These counts move charge from anions to cations, so they compare only between sites with like neighbours, and to about 0.03 electron. A positive imbalance makes Vzz more positive, but uneven p orbitals, which aren't counted, often outweigh it.", "Vzz at other sites: Mo +0.13, Pd +0.10. Vzz at Mo and Pd is unsure, since it changes much with the k-points.", "At another element's site that isn't called unsure, a coarser mesh of k-points may change the gradient by up to a quarter, or by 0.04 × 10²¹ V/m² where it is small."]}, "run_times": {"this_property": ["r²SCAN single point with electric field gradients (16 atoms, 686 k-points): 16 s on 16 vCPUs (AMD EPYC).", "r²SCAN single point with electric field gradients (16 atoms, 320 k-points): 30 s on 4 vCPUs (AMD EPYC).", "r²SCAN single point (16 atoms, 700 k-points): 22 s on 16 vCPUs (AMD EPYC).", "Together these used 12 vCPU-minutes."]}}